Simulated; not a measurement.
{"material": "amorphous SiO₂/largely crystalline HfO₂ with an oxide layer of 50% In and 50% Li", "family": "dipole layers between amorphous silica and largely crystalline hafnia", "design": {"dopant": "Li", "codopant": "In", "share": 50}, "added_cations_1e14_per_cm2": {"In": 3.63, "Li": 3.63}, "method": "Learned potentials made this structure. NEP89 quenched the two films, and PET-MAD relaxed them, and then, with every mass set to 25 u, melted the middle of the stack at 5000 K, held it at 3200 K for 4.5 ps, cooled it to 1400 K in 9 ps and then to 100 K, and relaxed it. r²SCAN at 500 eV (PAW, Γ point, dipole correction) then relaxed it for up to 12 steps, towards 0.12 eV/Å. Atoms tagged 0 stayed where the potentials put them, and those tagged 2 moved as one body. The undoped stacks' and crystalline oxides' values were calculated beforehand in the DFT code, with the same PAW files. A threshold shift is the vacuum step of a blank, which is the same stack with a layer of HfO₂, less this stack's.", "check_against_measurements": "This method missed its check: for six elements, differences between mean shifts were 0.32 V off, where 0.25 was allowed and predicting no change gives 0.44. That supports a large change's direction, and not its size. The other quantities are unchecked. No measured shift was compared for In. No measured shift was compared for Li.", "limits": "There is no silicon channel, gate metal or fixed charge, and the layer was put at the interface by hand. The potentials have no explicit long-range electrostatics. PET-MAD's energies favour large dipoles more than r²SCAN's do, so it probably exaggerates differences between layers. The slab's free faces can set its gap. The melt's height is fixed by an assumed volume for each oxide, which the added thickness mostly repeats.", "note": "This is one small glass. Its step scatters from glass to glass by 0.6 to 1.2 V, depending on the layer, so only the mean of many is a prediction. A state's shares are as the DFT code divides it among the atoms, and another division would give other shares.", "zero_of_the_shifts": "The blank only adds HfO₂ to HfO₂, which should shift nothing, yet its vacuum step lies 0.26 ± 0.05 V from that of the stack with no layer, for an unknown cause. So the zero of these shifts is unsure by about that much, and those from the blank were mostly more negative than the measured ones.", "threshold_shift_of_all_cells_V": {"mean": -0.662, "standard_error": 0.074, "cells": 127, "mean_from_the_stack_with_no_layer": -0.394}, "r2SCAN": {"vacuum_step_hafnia_less_silica_eV": -0.266, "slab_gap_eV": 3.229, "highest_filled_state_shares": {"O": 0.95, "Si": 0.0, "Hf": 0.04, "Li": 0.0, "In": 0.01}, "lowest_empty_state_shares": {"O": 0.51, "Si": 0.03, "Hf": 0.03, "Li": 0.01, "In": 0.43}, "threshold_shift_V": -1.148, "largest_force_left_eV_per_angstrom": 0.107, "dopants": {"In": {"effective_coordination_number": 4.65, "oxygen_bond_angstrom": 2.118, "share_of_its_oxygens_on_Si": 0.62, "share_of_its_oxygens_on_Hf": 0.62}, "Li": {"effective_coordination_number": 3.2, "oxygen_bond_angstrom": 1.94, "share_of_its_oxygens_on_Si": 0.5, "share_of_its_oxygens_on_Hf": 0.5}}, "Si_O_Si_bridges": 42, "oxygens_on_one_Si": 12, "O_O_bonds": 0}, "structure_from_the_learned_potentials": {"cell_angstrom": [10.5, 10.5, 28.0], "elements": "O O O O O Si Si O Si Si Si O Si Si O O O Si O Si Si O O Si Si Si O O O O O Si O O O O O O O O Si O O O Si O O O O O O O O Si O O O Si Si O Si Si Si O Si O Si O O O O O Hf O O O Hf O Hf O O O O O O O Hf O O O Hf Hf O O O O Hf O O O O O O Hf Hf O Hf O Hf O O Hf O O Hf Hf O O Hf O Hf O Hf O Hf O Hf O O Hf O Hf O O Hf O O O O O O O Hf Hf Li O O In Li O O O In Li O Li O O In In", "tags": "1010110000001111001011010011000100110011101000010101110010110100101101102112222212121122122122212121111111122221112221122112111222121212212112111111111111111111", "positions_angstrom": [[2.186, 10.094, 10.784], [6.463, 9.793, 5.371], [0.466, 5.238, 15.048], [7.145, 3.904, 5.752], [5.36, 3.056, 13.645], [9.437, 0.764, 9.161], [5.062, 9.721, 6.209], [4.737, 3.018, 6.295], [2.286, 0.317, 6.289], [1.471, 7.931, 7.558], [6.609, 5.971, 8.644], [3.157, 4.156, 8.025], [1.885, 6.649, 11.487], [0.785, 6.5, 14.029], [1.32, 8.22, 9.1], [7.166, 3.755, 11.752], [5.326, 6.929, 8.27], [5.747, 4.28, 6.487], [1.07, 5.753, 12.584], [3.699, 2.698, 7.485], [0.955, 9.142, 10.361], [4.813, 3.716, 10.933], [3.79, 0.089, 5.653], [5.618, 3.996, 12.392], [8.681, 3.822, 6.32], [6.807, 9.943, 8.638], [10.143, 10.056, 9.991], [3.384, 7.136, 11.785], [4.597, 8.189, 6.099], [6.177, 4.528, 8.037], [0.676, 4.201, 8.664], [3.996, 2.497, 10.231], [8.748, 3.639, 7.94], [8.982, 10.395, 5.432], [0.835, 7.935, 11.432], [6.841, 5.921, 10.242], [1.889, 9.407, 7.0], [8.011, 6.479, 7.923], [9.718, 2.2, 9.891], [7.785, 0.687, 9.173], [2.127, 4.347, 9.287], [4.516, 2.015, 8.704], [0.737, 2.001, 15.032], [9.978, 0.842, 7.648], [9.97, 1.032, 6.032], [5.452, 10.163, 7.748], [8.366, 7.775, 5.609], [2.454, 3.026, 10.17], [2.732, 6.909, 7.305], [4.526, 9.616, 12.119], [0.962, 0.732, 5.424], [2.308, 0.498, 13.229], [4.045, 1.329, 11.296], [3.217, 0.101, 11.932], [9.45, 2.54, 5.673], [2.49, 1.681, 7.162], [8.431, 5.924, 12.56], [7.912, 9.303, 5.95], [6.168, 9.573, 11.698], [6.32, 9.3, 10.058], [9.066, 6.73, 6.664], [7.922, 5.152, 11.284], [4.341, 6.862, 6.96], [4.889, 5.607, 6.055], [0.904, 0.598, 14.135], [9.337, 5.275, 5.982], [9.728, 3.702, 9.214], [7.063, 0.356, 12.108], [0.046, 7.358, 6.994], [2.18, 5.705, 10.147], [9.172, 4.706, 10.336], [7.828, 9.237, 7.584], [9.794, 9.134, 21.089], [9.737, 0.377, 16.832], [4.652, 4.107, 16.739], [0.406, 0.384, 20.81], [7.125, 7.383, 22.18], [5.974, 2.134, 22.619], [4.534, 2.132, 21.1], [3.166, 9.125, 22.562], [9.38, 8.894, 18.533], [0.721, 5.634, 22.625], [9.591, 3.849, 16.844], [5.974, 5.637, 22.619], [4.311, 9.129, 14.834], [10.074, 0.457, 13.25], [7.126, 3.884, 22.185], [3.164, 5.628, 22.573], [4.342, 8.975, 19.128], [0.407, 3.882, 20.813], [9.791, 2.134, 21.092], [3.096, 7.4, 18.516], [3.128, 0.382, 20.614], [5.654, 3.882, 20.803], [3.165, 2.124, 22.578], [6.549, 8.019, 17.482], [9.792, 5.634, 21.088], [7.046, 5.469, 18.259], [0.722, 2.131, 22.629], [6.075, 7.269, 15.048], [3.897, 7.112, 16.686], [1.066, 9.833, 15.196], [9.082, 6.946, 16.741], [6.297, 2.976, 15.478], [0.39, 5.59, 17.276], [1.026, 7.459, 16.681], [0.332, 2.023, 17.245], [5.655, 7.38, 20.794], [4.537, 5.63, 21.099], [3.131, 7.37, 20.614], [8.413, 2.137, 22.557], [8.128, 7.261, 18.458], [7.067, 2.652, 17.427], [4.407, 5.717, 18.893], [1.874, 7.379, 22.199], [1.872, 3.879, 22.205], [8.382, 3.884, 20.6], [9.591, 5.587, 18.924], [5.708, 5.949, 16.76], [8.381, 0.388, 20.6], [7.122, 0.384, 22.183], [6.484, 0.758, 15.211], [3.478, 0.248, 18.5], [8.413, 9.134, 22.55], [3.319, 4.011, 18.319], [2.416, 9.221, 17.635], [9.914, 8.874, 16.402], [3.129, 3.871, 20.621], [0.723, 9.131, 22.626], [4.538, 9.13, 21.091], [1.601, 3.803, 17.26], [1.874, 0.38, 22.201], [6.576, 8.276, 12.574], [0.41, 7.384, 20.805], [8.276, 3.821, 18.424], [5.974, 9.134, 22.613], [8.414, 5.638, 22.552], [1.878, 5.798, 18.631], [8.384, 7.382, 20.598], [8.129, 9.156, 15.219], [10.077, 7.565, 14.244], [5.652, 0.384, 20.798], [2.616, 8.542, 15.724], [5.991, 9.417, 15.975], [7.571, 1.885, 11.126], [4.287, 2.224, 18.96], [6.901, 4.835, 15.547], [4.685, 7.437, 13.398], [4.642, 5.985, 10.914], [1.878, 1.307, 18.075], [9.628, 2.243, 18.934], [2.248, 7.179, 14.299], [9.791, 3.626, 14.712], [5.855, 1.565, 18.136], [8.128, 2.621, 14.387], [8.932, 0.314, 18.631], [5.375, 5.551, 12.638], [5.005, 0.156, 17.219], [8.14, 0.512, 13.981], [7.961, 7.283, 14.034]]}, "structure_after_r2SCAN": {"cell_angstrom": [10.5, 10.5, 28.0], "elements": "O O O O O Si Si O Si Si Si O Si Si O O O Si O Si Si O O Si Si Si O O O O O Si O O O O O O O O Si O O O Si O O O O O O O O Si O O O Si Si O Si Si Si O Si O Si O O O O O Hf O O O Hf O Hf O O O O O O O Hf O O O Hf Hf O O O O Hf O O O O O O Hf Hf O Hf O Hf O O Hf O O Hf Hf O O Hf O Hf O Hf O Hf O Hf O O Hf O Hf O O Hf O O O O O O O Hf Hf Li O O In Li O O O In Li O Li O O In In", "tags": "1010110000001111001011010011000100110011101000010101110010110100101101102112222212121122122122212121111111122221112221122112111222121212212112111111111111111111", "positions_angstrom": [[2.303, 10.062, 10.642], [6.463, 9.793, 5.371], [0.676, 4.893, 14.87], [7.145, 3.904, 5.752], [5.476, 2.785, 13.549], [9.458, 0.74, 9.171], [5.062, 9.721, 6.209], [4.737, 3.018, 6.295], [2.286, 0.317, 6.289], [1.471, 7.931, 7.558], [6.609, 5.971, 8.644], [3.157, 4.156, 8.025], [2.018, 6.613, 11.426], [0.979, 6.214, 13.938], [1.272, 8.184, 9.093], [7.214, 3.616, 11.642], [5.326, 6.929, 8.27], [5.747, 4.28, 6.487], [1.183, 5.625, 12.417], [3.699, 2.698, 7.485], [1.017, 9.131, 10.358], [4.82, 3.665, 10.932], [3.79, 0.089, 5.653], [5.701, 3.807, 12.366], [8.681, 3.822, 6.32], [6.807, 9.943, 8.638], [10.196, 10.051, 9.998], [3.546, 6.998, 11.717], [4.597, 8.189, 6.099], [6.177, 4.528, 8.037], [0.676, 4.201, 8.664], [3.999, 2.462, 10.229], [8.748, 3.639, 7.94], [8.982, 10.395, 5.432], [1.021, 7.944, 11.463], [6.841, 5.859, 10.239], [1.889, 9.407, 7.0], [8.011, 6.479, 7.923], [9.75, 2.181, 9.883], [7.799, 0.673, 9.179], [2.133, 4.332, 9.279], [4.516, 2.015, 8.704], [0.867, 1.659, 14.874], [9.978, 0.842, 7.648], [9.97, 1.032, 6.032], [5.452, 10.163, 7.748], [8.366, 7.775, 5.609], [2.461, 3.012, 10.17], [2.732, 6.909, 7.305], [4.654, 9.496, 11.992], [0.962, 0.732, 5.424], [2.477, 0.261, 13.142], [4.119, 1.263, 11.246], [3.358, -0.032, 11.818], [9.45, 2.54, 5.673], [2.49, 1.681, 7.162], [8.517, 5.739, 12.521], [7.912, 9.303, 5.95], [6.291, 9.405, 11.652], [6.402, 9.177, 10.002], [9.066, 6.73, 6.664], [7.931, 5.048, 11.24], [4.341, 6.862, 6.96], [4.889, 5.607, 6.055], [1.073, 0.25, 14.02], [9.337, 5.275, 5.982], [9.743, 3.675, 9.199], [7.213, 0.168, 12.04], [0.046, 7.358, 6.994], [2.245, 5.728, 10.041], [9.192, 4.699, 10.285], [7.828, 9.237, 7.584], [10.084, 8.694, 20.911], [10.015, -0.017, 16.694], [4.894, 3.692, 16.57], [0.697, -0.056, 20.631], [7.415, 6.944, 22.002], [6.264, 1.694, 22.441], [4.824, 1.692, 20.921], [3.456, 8.686, 22.383], [9.677, 8.471, 18.392], [1.012, 5.194, 22.447], [9.829, 3.468, 16.677], [6.264, 5.197, 22.441], [4.528, 8.843, 14.739], [10.264, 0.037, 13.12], [7.416, 3.445, 22.007], [3.455, 5.189, 22.395], [4.574, 8.539, 18.948], [0.697, 3.442, 20.634], [10.081, 1.694, 20.914], [3.3, 6.992, 18.36], [3.419, -0.058, 20.436], [5.944, 3.442, 20.625], [3.456, 1.685, 22.4], [6.815, 7.646, 17.377], [10.083, 5.194, 20.91], [7.306, 5.075, 18.115], [1.012, 1.692, 22.451], [6.272, 6.946, 14.983], [4.13, 6.752, 16.54], [1.317, 9.49, 15.064], [9.312, 6.553, 16.568], [6.469, 2.622, 15.369], [0.655, 5.182, 17.118], [1.296, 7.056, 16.577], [0.592, 1.645, 17.066], [5.946, 6.94, 20.616], [4.827, 5.19, 20.92], [3.422, 6.93, 20.435], [8.703, 1.698, 22.379], [8.387, 6.854, 18.308], [7.305, 2.27, 17.278], [4.658, 5.294, 18.686], [2.164, 6.94, 22.02], [2.162, 3.439, 22.027], [8.672, 3.444, 20.422], [9.86, 5.167, 18.749], [5.929, 5.574, 16.657], [8.672, -0.052, 20.422], [7.413, -0.055, 22.004], [6.683, 0.423, 15.087], [3.738, -0.149, 18.357], [8.703, 8.695, 22.372], [3.56, 3.576, 18.155], [2.615, 8.847, 17.518], [10.181, 8.49, 16.282], [3.42, 3.432, 20.443], [1.013, 8.692, 22.448], [4.829, 8.69, 20.913], [1.86, 3.423, 17.045], [2.164, -0.06, 22.022], [6.704, 8.114, 12.535], [0.7, 6.945, 20.626], [8.535, 3.421, 18.269], [6.264, 8.694, 22.434], [8.704, 5.198, 22.374], [2.134, 5.346, 18.49], [8.674, 6.942, 20.419], [8.349, 8.843, 15.159], [10.299, 7.293, 14.202], [5.942, -0.056, 20.619], [2.851, 8.204, 15.617], [6.244, 9.06, 15.877], [7.611, 1.764, 11.173], [4.578, 1.805, 18.798], [7.126, 4.475, 15.414], [4.869, 7.223, 13.336], [4.724, 5.75, 10.914], [2.201, 0.97, 17.827], [9.907, 1.836, 18.754], [2.462, 6.844, 14.203], [9.931, 3.313, 14.562], [6.172, 1.128, 18.051], [8.291, 2.293, 14.177], [9.247, -0.099, 18.491], [5.504, 5.355, 12.654], [5.3, -0.243, 17.137], [8.346, 0.178, 13.873], [8.163, 6.975, 14.073]]}, "run_times": ["melt and quench of 2 cells with the learned potential PET-MAD, 64 runs (160 atoms): 4,083 to 8,524 s each on 4 vCPUs (AMD EPYC).", "r²SCAN relaxation, 127 runs (160 atoms): 105 to 904 s each on 16 vCPUs (AMD EPYC, Intel Xeon).", "HSE06 single point, 4 runs (160 atoms): 442 to 1,433 s each on 16 vCPUs (AMD EPYC, Intel Xeon)."]}